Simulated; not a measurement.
{"formula": "Sr4As2O", "space_group": "I4/mmm", "property": "self-trapping of a carrier as a small polaron", "of": {"carrier": "electron"}, "method": {"name": "r²SCAN+rVV10 supercell at one k-point, searched from several distortions in PBEsol, with the carrier's self-interaction avoided by taking its energy from an orbital of the distorted, neutral cell and its forces from a run with a twentieth of it", "program": "VASP 6.6.1, with our DFT code for the permittivities", "known_error": "In 34 cases in oxides and halides, of which only three were free holes, it agreed with measurement on whether a carrier traps itself."}, "notes": ["A starting distortion around a single atom was calculated for Sr, and for no other element.", "The remaining notes are on the crystal's structure and ground state.", "The gap in r²SCAN+rVV10 is typically 20 to 30% too narrow, by our tests."], "structure": {"cell": {"a": 4.827, "c": 16.284}, "sites": [["Sr", "4c", 0, 0.5, 0], ["Sr", "4e", 0, 0, 0.1731], ["As", "4e", 0, 0, 0.364], ["O", "2a", 0, 0, 0]], "relaxed_in": "r²SCAN+rVV10", "starting_structure": "a calculated one from the Materials Project"}, "values": {"trapping_energy_eV": 0.0}, "ground_state": {"method": "r²SCAN+rVV10", "program": "our DFT code", "energy_above_hull_meV_per_atom": 0, "magnetic_order": "none"}, "notes_on_the_results": {"notes": ["The supercell has 56 atoms, and its images lie 9.7 Å apart. In that cell, at one mean-value k-point, away from Γ, VASP relaxed three starting distortions with PBEsol, in which none bound the electron, and then the likeliest of them with r²SCAN+rVV10. In r²SCAN+rVV10, at that k-point, the undistorted cell's lowest empty orbital is 89% on Sr and 11% on As, counting only what lies within spheres about the atoms, which would miss much of it if it is s-like.", "No self-trapped electron was found. From the likeliest starting structure it spread too far to count as localised in both functionals, even when the forces that it exerts on the atoms were artificially increased. So the trapping energy is given as 0. A large polaron, wider than the cell, isn't ruled out."]}, "run_times": {"this_property": ["Our DFT code, r²SCAN single point, 2 runs (7 atoms): 6 s (75 k-points) and 7 s (243 k-points) on 4 vCPUs (AMD EPYC).", "Our DFT code, r²SCAN single point with band energies, 2 runs (7 atoms, 75 k-points): 6 s (bands at 6 k-points) and 13 s (bands at 39 k-points) on 4 vCPUs (AMD EPYC).", "Our DFT code, r²SCAN DFPT Γ-point phonons, permittivity and Born charges with their ground state (7 atoms, 72 k-points, further k-points of its own for the field's response): 18 s on 16 vCPUs (AMD EPYC).", "Our DFT code, r²SCAN DFPT Γ-point phonons with their ground state (7 atoms, 392 k-points): 32 s on 16 vCPUs (AMD EPYC)."]}}